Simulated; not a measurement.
{"material": "amorphous SiO₂/largely crystalline HfO₂ with an oxide layer of 75% Ge and 25% Zr", "family": "dipole layers between amorphous silica and largely crystalline hafnia", "design": {"dopant": "Zr", "codopant": "Ge", "share": 75}, "added_cations_1e14_per_cm2": {"Ge": 5.44, "Zr": 1.81}, "method": "Learned potentials made this structure. NEP89 quenched the two films, and PET-MAD relaxed them, and then, with every mass set to 25 u, melted the middle of the stack at 5000 K, held it at 3200 K for 4.5 ps, cooled it to 1400 K in 9 ps and then to 100 K, and relaxed it. r²SCAN at 500 eV (PAW, Γ point, dipole correction) then relaxed it for up to 12 steps, towards 0.12 eV/Å. Atoms tagged 0 stayed where the potentials put them, and those tagged 2 moved as one body. The undoped stacks' and crystalline oxides' values were calculated beforehand in the DFT code, with the same PAW files. A threshold shift is the vacuum step of a blank, which is the same stack with a layer of HfO₂, less this stack's.", "check_against_measurements": "This method missed its check: for six elements, differences between mean shifts were 0.32 V off, where 0.25 was allowed and predicting no change gives 0.44. That supports a large change's direction, and not its size. The other quantities are unchecked. No measured shift was compared for Ge. No measured shift was compared for Zr.", "limits": "There is no silicon channel, gate metal or fixed charge, and the layer was put at the interface by hand. The potentials have no explicit long-range electrostatics. PET-MAD's energies favour large dipoles more than r²SCAN's do, so it probably exaggerates differences between layers. The slab's free faces can set its gap. The melt's height is fixed by an assumed volume for each oxide, which the added thickness mostly repeats.", "note": "This is one small glass. Its step scatters from glass to glass by 0.6 to 1.2 V, depending on the layer, so only the mean of many is a prediction. A state's shares are as the DFT code divides it among the atoms, and another division would give other shares.", "zero_of_the_shifts": "The blank only adds HfO₂ to HfO₂, which should shift nothing, yet its vacuum step lies 0.26 ± 0.05 V from that of the stack with no layer, for an unknown cause. So the zero of these shifts is unsure by about that much, and those from the blank were mostly more negative than the measured ones. This layer's mean shift is negative from the blank and positive from the stack with no layer, so the calculation doesn't show which way it moves a threshold.", "threshold_shift_of_all_cells_V": {"mean": -0.076, "standard_error": 0.07, "cells": 124, "mean_from_the_stack_with_no_layer": 0.179}, "r2SCAN": {"vacuum_step_hafnia_less_silica_eV": -0.182, "slab_gap_eV": 3.771, "highest_filled_state_shares": {"O": 0.95, "Si": 0.0, "Hf": 0.05, "Ge": 0.0, "Zr": 0.0}, "lowest_empty_state_shares": {"O": 0.57, "Si": 0.11, "Hf": 0.12, "Ge": 0.19, "Zr": 0.01}, "threshold_shift_V": -0.702, "largest_force_left_eV_per_angstrom": 0.059, "dopants": {"Ge": {"effective_coordination_number": 4.09, "oxygen_bond_angstrom": 1.77, "share_of_its_oxygens_on_Si": 0.24, "share_of_its_oxygens_on_Hf": 0.68}, "Zr": {"effective_coordination_number": 4.59, "oxygen_bond_angstrom": 2.036, "share_of_its_oxygens_on_Si": 0.18, "share_of_its_oxygens_on_Hf": 0.55}}, "Si_O_Si_bridges": 44, "oxygens_on_one_Si": 8, "O_O_bonds": 0}, "structure_from_the_learned_potentials": {"cell_angstrom": [10.5, 10.5, 29.0], "elements": "O Si O O O O Si O O O Si O O Si O O Si Si Si O O Si O O O Si Si O Si O O O Si O O Si Si O O Si O Si O Si O O O O Si Si O O Si O O Si O O Si O O O O O O O Si O O O Si O O O Hf O O O O O Hf O O Hf O O Hf O O O Hf O O O Hf O O O Hf O Hf O O O O O O O O O O O Hf O O Hf Hf Hf O O Hf O O Hf Hf Hf Hf Hf Hf Hf O O O Hf Hf Hf O O O O O O Hf O Ge O O O O Ge Ge O O O Ge O O Zr O Ge O O Ge Zr O O O O", "tags": "010010001011001101110100101100110100100110001000000100100001011101101111112212221112112212212112212111222112122222112122222121222111111121111212111111111111111111111111", "positions_angstrom": [[7.891, 5.193, 6.3], [9.238, 2.046, 10.6], [6.822, 0.282, 8.03], [1.609, 0.13, 7.981], [2.034, 1.52, 10.197], [0.536, 1.276, 5.859], [8.693, 3.921, 6.965], [8.406, 7.182, 8.002], [6.12, 9.95, 12.152], [0.491, 7.145, 7.894], [8.868, 4.791, 10.026], [7.837, 1.824, 9.829], [2.058, 3.404, 5.351], [9.74, 7.282, 8.94], [9.877, 6.024, 9.946], [7.11, 8.989, 9.906], [4.563, 2.6, 8.239], [4.657, 10.198, 11.499], [3.436, 4.992, 11.404], [7.386, 5.193, 10.532], [5.439, 8.671, 7.734], [9.908, 8.162, 11.688], [3.94, 5.146, 5.212], [1.858, 6.798, 5.621], [3.118, 5.228, 9.845], [4.308, 0.776, 5.91], [6.107, 6.091, 10.92], [9.66, 6.766, 12.472], [6.03, 9.64, 8.884], [7.02, 7.79, 5.828], [3.253, 5.594, 16.217], [4.022, 1.13, 11.902], [7.302, 1.797, 8.296], [9.87, 8.438, 10.047], [4.41, 7.724, 5.466], [0.564, 7.515, 6.298], [7.146, 8.855, 11.537], [9.622, 7.086, 5.67], [4.414, 2.258, 5.162], [3.257, 2.199, 10.972], [9.084, 1.545, 12.136], [1.221, 1.483, 8.783], [6.127, 2.892, 8.337], [3.434, 6.524, 5.948], [5.014, 5.193, 11.747], [3.928, 3.719, 7.285], [5.436, 10.142, 5.553], [4.317, 1.161, 7.502], [8.194, 6.815, 6.421], [3.628, 3.622, 5.696], [8.135, 2.38, 7.012], [3.692, 9.036, 12.077], [0.884, 2.815, 6.28], [3.536, 6.479, 7.558], [10.232, 1.43, 9.449], [1.424, 10.497, 6.359], [8.848, 4.271, 8.525], [2.868, 0.084, 5.622], [5.616, 8.594, 6.117], [9.57, 3.618, 10.857], [0.703, 9.109, 6.04], [6.612, 7.336, 11.825], [2.916, 3.534, 11.863], [4.83, 10.159, 9.868], [10.112, 3.799, 6.191], [4.177, 2.724, 9.776], [3.71, 6.568, 9.131], [1.507, 2.741, 7.796], [5.275, 6.642, 9.617], [8.632, 9.087, 12.137], [8.901, 2.303, 13.596], [2.817, 7.768, 9.811], [7.528, 8.229, 18.171], [6.463, 0.939, 20.059], [10.081, 0.66, 22.309], [8.333, 10.044, 22.022], [6.435, 6.522, 20.182], [6.581, 9.722, 23.834], [8.332, 7.32, 21.83], [8.329, 2.071, 21.822], [1.136, 7.593, 19.812], [4.726, 0.805, 18.099], [3.112, 3.55, 20.011], [4.83, 8.574, 23.411], [2.984, 8.831, 16.925], [10.041, 3.137, 19.291], [1.33, 8.576, 23.414], [1.33, 4.798, 22.024], [0.902, 4.617, 13.845], [4.83, 10.045, 22.019], [8.33, 3.322, 23.408], [4.408, 3.48, 17.858], [8.331, 4.795, 22.022], [8.317, 4.896, 18.746], [7.974, 2.802, 19.226], [3.082, 2.029, 23.778], [3.085, 7.28, 23.787], [2.687, 8.731, 20.038], [6.58, 5.909, 22.313], [3.099, 0.934, 20.215], [6.549, 10.151, 18.468], [2.31, 2.867, 15.369], [4.828, 4.797, 22.023], [6.577, 7.281, 23.782], [6.58, 2.03, 23.776], [3.26, 6.23, 20.185], [9.626, 6.859, 17.713], [4.827, 7.322, 21.827], [5.193, 1.92, 15.492], [4.828, 2.071, 21.822], [10.077, 2.028, 23.781], [1.33, 10.046, 22.022], [3.08, 0.66, 22.307], [1.327, 7.324, 21.832], [0.116, 0.743, 20.174], [8.341, 6.829, 19.514], [8.332, 8.574, 23.413], [4.314, 7.483, 16.31], [3.079, 9.722, 23.834], [1.327, 2.073, 21.824], [4.829, 3.322, 23.408], [10.082, 9.72, 23.838], [10.078, 7.278, 23.79], [1.476, 2.328, 19.595], [10.08, 5.912, 22.316], [3.185, 5.034, 18.438], [1.329, 3.324, 23.41], [6.582, 0.658, 22.306], [3.079, 5.912, 22.315], [10.312, 4.88, 18.138], [10.226, 5.991, 20.161], [10.186, 4.35, 16.129], [7.394, 2.482, 17.351], [2.392, 5.978, 14.484], [3.102, 10.02, 18.626], [4.799, 2.34, 19.738], [6.58, 4.47, 23.836], [9.72, 8.51, 19.981], [9.326, 8.946, 16.145], [0.77, 6.958, 15.027], [4.63, 6.547, 18.164], [10.08, 4.469, 23.838], [0.446, 7.979, 16.72], [3.078, 4.47, 23.838], [7.839, 7.983, 16.346], [8.681, 3.918, 13.556], [3.597, 7.473, 14.454], [6.82, 10.419, 16.529], [1.578, 3.85, 18.069], [2.488, 7.948, 11.523], [6.844, 1.557, 15.936], [0.821, 9.342, 18.263], [0.962, 8.584, 12.05], [10.294, 1.995, 14.416], [9.902, 10.058, 19.159], [5.036, 8.928, 19.191], [7.7, 1.618, 14.42], [9.502, 5.657, 14.121], [6.327, 3.545, 19.948], [0.689, 3.324, 15.064], [8.512, 0.388, 18.624], [8.299, 6.59, 15.34], [4.81, 7.265, 19.855], [3.638, 2.151, 16.655], [2.643, 6.231, 12.223], [6.15, 7.994, 15.912], [1.51, 6.48, 18.126], [2.134, 1.245, 17.9]]}, "structure_after_r2SCAN": {"cell_angstrom": [10.5, 10.5, 29.0], "elements": "O Si O O O O Si O O O Si O O Si O O Si Si Si O O Si O O O Si Si O Si O O O Si O O Si Si O O Si O Si O Si O O O O Si Si O O Si O O Si O O Si O O O O O O O Si O O O Si O O O Hf O O O O O Hf O O Hf O O Hf O O O Hf O O O Hf O O O Hf O Hf O O O O O O O O O O O Hf O O Hf Hf Hf O O Hf O O Hf Hf Hf Hf Hf Hf Hf O O O Hf Hf Hf O O O O O O Hf O Ge O O O O Ge Ge O O O Ge O O Zr O Ge O O Ge Zr O O O O", "tags": "010010001011001101110100101100110100100110001000000100100001011101101111112212221112112212212112212111222112122222112122222121222111111121111212111111111111111111111111", "positions_angstrom": [[7.891, 5.193, 6.3], [9.255, 2.03, 10.565], [6.822, 0.282, 8.03], [1.609, 0.13, 7.981], [2.001, 1.514, 10.209], [0.536, 1.276, 5.859], [8.693, 3.921, 6.965], [8.406, 7.182, 8.002], [6.115, 9.929, 12.147], [0.491, 7.145, 7.894], [8.861, 4.79, 10.026], [7.832, 1.819, 9.83], [2.058, 3.404, 5.351], [9.74, 7.282, 8.94], [9.879, 6.014, 9.931], [7.108, 8.982, 9.904], [4.563, 2.6, 8.239], [4.651, 10.156, 11.493], [3.429, 4.945, 11.357], [7.373, 5.189, 10.508], [5.439, 8.671, 7.734], [9.905, 8.122, 11.696], [3.94, 5.146, 5.212], [1.858, 6.798, 5.621], [3.129, 5.165, 9.793], [4.308, 0.776, 5.91], [6.091, 6.079, 10.908], [9.645, 6.715, 12.443], [6.03, 9.64, 8.884], [7.02, 7.79, 5.828], [3.455, 5.575, 16.138], [3.999, 1.077, 11.906], [7.302, 1.797, 8.296], [9.867, 8.43, 10.052], [4.41, 7.724, 5.466], [0.564, 7.515, 6.298], [7.143, 8.834, 11.538], [9.622, 7.086, 5.67], [4.414, 2.258, 5.162], [3.252, 2.152, 10.977], [9.23, 1.449, 12.068], [1.221, 1.483, 8.783], [6.127, 2.892, 8.337], [3.434, 6.524, 5.948], [5.004, 5.158, 11.714], [3.928, 3.719, 7.285], [5.436, 10.142, 5.553], [4.317, 1.161, 7.502], [8.194, 6.815, 6.421], [3.628, 3.622, 5.696], [8.135, 2.38, 7.012], [3.697, 8.978, 12.037], [0.884, 2.815, 6.28], [3.536, 6.479, 7.558], [10.211, 1.446, 9.373], [1.424, 10.497, 6.359], [8.848, 4.271, 8.525], [2.868, 0.084, 5.622], [5.616, 8.594, 6.117], [9.55, 3.604, 10.846], [0.703, 9.109, 6.04], [6.594, 7.319, 11.812], [2.934, 3.494, 11.851], [4.826, 10.149, 9.86], [10.112, 3.799, 6.191], [4.172, 2.662, 9.774], [3.69, 6.544, 9.132], [1.507, 2.741, 7.796], [5.254, 6.636, 9.612], [8.626, 9.044, 12.143], [9.073, 2.165, 13.55], [2.776, 7.715, 9.816], [7.608, 8.185, 17.943], [6.692, 1.03, 19.885], [10.253, 0.72, 22.124], [8.506, 10.104, 21.838], [6.592, 6.564, 19.999], [6.754, 9.782, 23.649], [8.504, 7.38, 21.645], [8.501, 2.13, 21.638], [1.32, 7.614, 19.618], [4.925, 0.884, 17.941], [3.295, 3.605, 19.845], [5.002, 8.634, 23.226], [3.319, 8.974, 16.72], [10.204, 3.15, 19.151], [1.502, 8.636, 23.23], [1.502, 4.857, 21.84], [0.95, 4.534, 13.652], [5.002, 10.105, 21.835], [8.502, 3.381, 23.224], [4.582, 3.538, 17.686], [8.503, 4.855, 21.838], [8.475, 4.902, 18.598], [8.127, 2.792, 19.141], [3.254, 2.089, 23.594], [3.257, 7.34, 23.602], [2.831, 8.795, 19.81], [6.753, 5.969, 22.129], [3.274, 0.994, 20.028], [6.722, 10.183, 18.317], [2.523, 3.09, 15.184], [5.0, 4.856, 21.839], [6.749, 7.341, 23.597], [6.752, 2.089, 23.592], [3.418, 6.3, 20.005], [9.759, 6.854, 17.56], [4.999, 7.381, 21.642], [5.375, 1.963, 15.321], [5.0, 2.13, 21.638], [10.249, 2.088, 23.597], [1.502, 10.106, 21.837], [3.252, 0.72, 22.123], [1.499, 7.383, 21.648], [0.312, 0.754, 19.967], [8.491, 6.832, 19.322], [8.504, 8.633, 23.228], [4.442, 7.5, 16.093], [3.251, 9.782, 23.65], [1.499, 2.133, 21.64], [5.001, 3.381, 23.224], [10.254, 9.78, 23.653], [10.25, 7.338, 23.606], [1.658, 2.371, 19.431], [10.252, 5.971, 22.132], [3.352, 5.098, 18.268], [1.501, 3.383, 23.226], [6.754, 0.718, 22.122], [3.251, 5.971, 22.131], [10.463, 4.88, 18.007], [10.402, 6.011, 19.973], [10.332, 4.271, 15.998], [7.518, 2.396, 17.259], [2.487, 5.779, 14.445], [3.305, 10.085, 18.43], [4.977, 2.411, 19.564], [6.752, 4.529, 23.652], [9.907, 8.523, 19.775], [9.371, 8.855, 15.85], [0.853, 6.778, 14.948], [4.783, 6.656, 17.988], [10.252, 4.528, 23.654], [0.478, 7.963, 16.516], [3.25, 4.529, 23.654], [7.881, 7.932, 16.14], [8.804, 3.766, 13.545], [3.572, 7.354, 14.29], [6.882, 10.348, 16.37], [1.742, 3.893, 17.934], [2.477, 7.882, 11.541], [6.979, 1.498, 15.829], [0.97, 9.358, 17.977], [0.958, 8.538, 12.058], [10.513, 1.874, 14.312], [10.11, 10.064, 18.952], [5.233, 9.017, 19.112], [7.92, 1.419, 14.368], [9.575, 5.549, 14.077], [6.497, 3.615, 19.796], [0.828, 3.274, 14.908], [8.692, 0.334, 18.42], [8.361, 6.427, 15.316], [4.98, 7.333, 19.685], [3.822, 2.223, 16.485], [2.615, 6.158, 12.161], [6.252, 7.962, 15.549], [1.669, 6.519, 17.923], [2.324, 1.31, 17.7]]}, "run_times": ["melt and quench of 2 cells with the learned potential PET-MAD, 64 runs (168 atoms): 2,061 to 5,232 s each on 4 vCPUs (AMD EPYC, Intel Xeon).", "r²SCAN relaxation, 128 runs (168 atoms): 105 to 713 s each on 16 vCPUs (AMD EPYC, Intel Xeon).", "HSE06 single point, 3 runs (168 atoms): 410 to 518 s each on 16 vCPUs (AMD EPYC)."]}